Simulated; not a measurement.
{"series": "dissociative adsorption, as the site changes (reaction: SnH₄(g) → SnH₃* + H*; crystal: Si; face: (001)-2×1; cover of the other sites: none; site's atoms: Ge and Ge)", "what_changes": "the site", "about": "These values are gathered from the members' own records, and the series may have further members that aren't given here. A pair of members is compared in the methods that have both. The methods disagree on it if two put it in opposite orders, each by more than any stated margin, and it's otherwise too close to tell if one is within that margin. Signs are counted likewise. A percentage is null where the mean size is within the margin. Agreement between methods doesn't show that they're right.", "quantities": [{"quantity": "the barrier from the lowest earlier minimum on the surface to the saddle, in eV", "methods_and_checks": ["Plane-wave PAW DFT on slabs in the DFT code, with no zero-point terms. A learned potential proposed the structures, r²SCAN+rVV10 converged them, and any other method is a single point on those. This sort of step missed our check against measurements. Against 3 measured activation energies of hydrides' and HCl's sticking on Si(001) and Ge(001), with zero-point terms added and the lowest of our mechanisms for each, r²SCAN+rVV10 was off by 0.33 eV on average (98% of their mean size), and too low in each. On the same structures the error was 0.26 eV (77%) in HSE06-D3(BJ), 0.21 eV (62%) in rev-vdW-DF2, 0.19 eV (57%) in RPBE. An apparent activation energy of sticking is only a rough measure of the saddle's energy from the gas. RPBE has no dispersion term, so can put a state that dispersion binds, as it does a large adsorbed molecule, far too high. The methods' agreement is therefore also counted without it."], "members": [{"member": "at neighbouring atoms of two dimers in one row (bare Ge and bare Ge)", "note": "Its own record lists a doubt.", "r²SCAN+rVV10": 0.33, "HSE06-D3(BJ)": 0.42, "rev-vdW-DF2": 0.35, "RPBE": 0.23}, {"member": "at the two atoms of one dimer (bare Ge and bare Ge)", "r²SCAN+rVV10": 0.24, "HSE06-D3(BJ)": 0.33, "rev-vdW-DF2": 0.35, "RPBE": 0.23}], "agreement": {"margin": 0.03, "all methods but RPBE": {"on_each_member's_sign": {"agree": 2, "disagree": 0}, "on_each_pair's_order": {"agree": 0, "disagree": 0, "too_close_to_tell": 1}}, "all methods": {"on_each_member's_sign": {"agree": 2, "disagree": 0}, "on_each_pair's_order": {"agree": 0, "disagree": 0, "too_close_to_tell": 1}}, "HSE06-D3(BJ) against r²SCAN+rVV10": {"on_each_member's_sign": {"agree": 2, "disagree": 0}, "on_each_pair's_order": {"agree": 1, "disagree": 0}, "mean_difference": 0.09, "mean_absolute_difference_as_percent_of_the_mean_size": 31.6, "mean_absolute_difference_in_changes_between_members_as_percent_of_their_mean_size": 0.0}, "rev-vdW-DF2 against r²SCAN+rVV10": {"on_each_member's_sign": {"agree": 2, "disagree": 0}, "on_each_pair's_order": {"agree": 0, "disagree": 0, "too_close_to_tell": 1}, "mean_difference": 0.065, "mean_absolute_difference_as_percent_of_the_mean_size": 22.8, "mean_absolute_difference_in_changes_between_members_as_percent_of_their_mean_size": 100.0}, "RPBE against r²SCAN+rVV10": {"on_each_member's_sign": {"agree": 2, "disagree": 0}, "on_each_pair's_order": {"agree": 0, "disagree": 0, "too_close_to_tell": 1}, "mean_difference": -0.055, "mean_absolute_difference_as_percent_of_the_mean_size": 19.3, "mean_absolute_difference_in_changes_between_members_as_percent_of_their_mean_size": 100.0}}}, {"quantity": "the largest rise on the whole way from the reactants to the products, any desorption included, in eV", "methods_and_checks": ["Plane-wave PAW DFT on slabs in the DFT code, with no zero-point terms. A learned potential proposed the structures, r²SCAN+rVV10 converged them, and any other method is a single point on those. This sort of step missed our check against measurements. Against 3 measured activation energies of hydrides' and HCl's sticking on Si(001) and Ge(001), with zero-point terms added and the lowest of our mechanisms for each, r²SCAN+rVV10 was off by 0.33 eV on average (98% of their mean size), and too low in each. On the same structures the error was 0.26 eV (77%) in HSE06-D3(BJ), 0.21 eV (62%) in rev-vdW-DF2, 0.19 eV (57%) in RPBE. An apparent activation energy of sticking is only a rough measure of the saddle's energy from the gas. RPBE has no dispersion term, so can put a state that dispersion binds, as it does a large adsorbed molecule, far too high. The methods' agreement is therefore also counted without it."], "members": [{"member": "at neighbouring atoms of two dimers in one row (bare Ge and bare Ge)", "note": "Its own record lists a doubt.", "r²SCAN+rVV10": 0.33, "HSE06-D3(BJ)": 0.42, "rev-vdW-DF2": 0.35, "RPBE": 0.23}, {"member": "at the two atoms of one dimer (bare Ge and bare Ge)", "r²SCAN+rVV10": 0.24, "HSE06-D3(BJ)": 0.33, "rev-vdW-DF2": 0.35, "RPBE": 0.23}], "agreement": {"margin": 0.03, "all methods but RPBE": {"on_each_member's_sign": {"agree": 2, "disagree": 0}, "on_each_pair's_order": {"agree": 0, "disagree": 0, "too_close_to_tell": 1}}, "all methods": {"on_each_member's_sign": {"agree": 2, "disagree": 0}, "on_each_pair's_order": {"agree": 0, "disagree": 0, "too_close_to_tell": 1}}, "HSE06-D3(BJ) against r²SCAN+rVV10": {"on_each_member's_sign": {"agree": 2, "disagree": 0}, "on_each_pair's_order": {"agree": 1, "disagree": 0}, "mean_difference": 0.09, "mean_absolute_difference_as_percent_of_the_mean_size": 31.6, "mean_absolute_difference_in_changes_between_members_as_percent_of_their_mean_size": 0.0}, "rev-vdW-DF2 against r²SCAN+rVV10": {"on_each_member's_sign": {"agree": 2, "disagree": 0}, "on_each_pair's_order": {"agree": 0, "disagree": 0, "too_close_to_tell": 1}, "mean_difference": 0.065, "mean_absolute_difference_as_percent_of_the_mean_size": 22.8, "mean_absolute_difference_in_changes_between_members_as_percent_of_their_mean_size": 100.0}, "RPBE against r²SCAN+rVV10": {"on_each_member's_sign": {"agree": 2, "disagree": 0}, "on_each_pair's_order": {"agree": 0, "disagree": 0, "too_close_to_tell": 1}, "mean_difference": -0.055, "mean_absolute_difference_as_percent_of_the_mean_size": 19.3, "mean_absolute_difference_in_changes_between_members_as_percent_of_their_mean_size": 100.0}}}, {"quantity": "the saddle's energy from the gas, in eV", "methods_and_checks": ["Plane-wave PAW DFT on slabs in the DFT code, with no zero-point terms. A learned potential proposed the structures, r²SCAN+rVV10 converged them, and any other method is a single point on those. This sort of step missed our check against measurements. Against 3 measured activation energies of hydrides' and HCl's sticking on Si(001) and Ge(001), with zero-point terms added and the lowest of our mechanisms for each, r²SCAN+rVV10 was off by 0.33 eV on average (98% of their mean size), and too low in each. On the same structures the error was 0.26 eV (77%) in HSE06-D3(BJ), 0.21 eV (62%) in rev-vdW-DF2, 0.19 eV (57%) in RPBE. An apparent activation energy of sticking is only a rough measure of the saddle's energy from the gas. RPBE has no dispersion term, so can put a state that dispersion binds, as it does a large adsorbed molecule, far too high. The methods' agreement is therefore also counted without it."], "members": [{"member": "at neighbouring atoms of two dimers in one row (bare Ge and bare Ge)", "note": "Its own record lists a doubt.", "r²SCAN+rVV10": -0.4, "HSE06-D3(BJ)": -0.46, "rev-vdW-DF2": -0.3, "RPBE": 0.18}, {"member": "at the two atoms of one dimer (bare Ge and bare Ge)", "r²SCAN+rVV10": -0.46, "HSE06-D3(BJ)": -0.51, "rev-vdW-DF2": -0.29, "RPBE": 0.13}], "agreement": {"margin": 0.03, "all methods but RPBE": {"on_each_member's_sign": {"agree": 2, "disagree": 0}, "on_each_pair's_order": {"agree": 0, "disagree": 0, "too_close_to_tell": 1}}, "all methods": {"on_each_member's_sign": {"agree": 0, "disagree": 2}, "on_each_pair's_order": {"agree": 0, "disagree": 0, "too_close_to_tell": 1}}, "HSE06-D3(BJ) against r²SCAN+rVV10": {"on_each_member's_sign": {"agree": 2, "disagree": 0}, "on_each_pair's_order": {"agree": 1, "disagree": 0}, "mean_difference": -0.055, "mean_absolute_difference_as_percent_of_the_mean_size": 12.8, "mean_absolute_difference_in_changes_between_members_as_percent_of_their_mean_size": 16.7}, "rev-vdW-DF2 against r²SCAN+rVV10": {"on_each_member's_sign": {"agree": 2, "disagree": 0}, "on_each_pair's_order": {"agree": 0, "disagree": 0, "too_close_to_tell": 1}, "mean_difference": 0.135, "mean_absolute_difference_as_percent_of_the_mean_size": 31.4, "mean_absolute_difference_in_changes_between_members_as_percent_of_their_mean_size": 116.7}, "RPBE against r²SCAN+rVV10": {"on_each_member's_sign": {"agree": 0, "disagree": 2}, "on_each_pair's_order": {"agree": 1, "disagree": 0}, "mean_difference": 0.585, "mean_absolute_difference_as_percent_of_the_mean_size": 136.0, "mean_absolute_difference_in_changes_between_members_as_percent_of_their_mean_size": 16.7}}}, {"quantity": "the adsorption energy, in eV", "methods_and_checks": ["Plane-wave PAW DFT on slabs in the DFT code, with no zero-point terms. A learned potential proposed the structures, r²SCAN+rVV10 converged them, and any other method is a single point on those. This sort of step missed our check against measurements. Against 3 measured activation energies of hydrides' and HCl's sticking on Si(001) and Ge(001), with zero-point terms added and the lowest of our mechanisms for each, r²SCAN+rVV10 was off by 0.33 eV on average (98% of their mean size), and too low in each. On the same structures the error was 0.26 eV (77%) in HSE06-D3(BJ), 0.21 eV (62%) in rev-vdW-DF2, 0.19 eV (57%) in RPBE. An apparent activation energy of sticking is only a rough measure of the saddle's energy from the gas. RPBE has no dispersion term, so can put a state that dispersion binds, as it does a large adsorbed molecule, far too high. The methods' agreement is therefore also counted without it."], "members": [{"member": "at neighbouring atoms of two dimers in one row (bare Ge and bare Ge)", "note": "Its own record lists a doubt.", "r²SCAN+rVV10": -0.73, "HSE06-D3(BJ)": -0.88, "rev-vdW-DF2": -0.65, "RPBE": -0.05}, {"member": "at the two atoms of one dimer (bare Ge and bare Ge)", "r²SCAN+rVV10": -0.7, "HSE06-D3(BJ)": -0.84, "rev-vdW-DF2": -0.64, "RPBE": -0.1}], "agreement": {"margin": 0.03, "all methods but RPBE": {"on_each_member's_sign": {"agree": 2, "disagree": 0}, "on_each_pair's_order": {"agree": 0, "disagree": 0, "too_close_to_tell": 1}}, "all methods": {"on_each_member's_sign": {"agree": 2, "disagree": 0}, "on_each_pair's_order": {"agree": 0, "disagree": 1}}, "HSE06-D3(BJ) against r²SCAN+rVV10": {"on_each_member's_sign": {"agree": 2, "disagree": 0}, "on_each_pair's_order": {"agree": 0, "disagree": 0, "too_close_to_tell": 1}, "mean_difference": -0.145, "mean_absolute_difference_as_percent_of_the_mean_size": 20.3, "mean_absolute_difference_in_changes_between_members_as_percent_of_their_mean_size": 33.3}, "rev-vdW-DF2 against r²SCAN+rVV10": {"on_each_member's_sign": {"agree": 2, "disagree": 0}, "on_each_pair's_order": {"agree": 0, "disagree": 0, "too_close_to_tell": 1}, "mean_difference": 0.07, "mean_absolute_difference_as_percent_of_the_mean_size": 9.8, "mean_absolute_difference_in_changes_between_members_as_percent_of_their_mean_size": 66.7}, "RPBE against r²SCAN+rVV10": {"on_each_member's_sign": {"agree": 2, "disagree": 0}, "on_each_pair's_order": {"agree": 0, "disagree": 0, "too_close_to_tell": 1}, "mean_difference": 0.64, "mean_absolute_difference_as_percent_of_the_mean_size": 89.5, "mean_absolute_difference_in_changes_between_members_as_percent_of_their_mean_size": 266.7}}}, {"quantity": "the reaction energy, in eV", "methods_and_checks": ["Plane-wave PAW DFT on slabs in the DFT code, with no zero-point terms. A learned potential proposed the structures, r²SCAN+rVV10 converged them, and any other method is a single point on those. This sort of step missed our check against measurements. Against 3 measured activation energies of hydrides' and HCl's sticking on Si(001) and Ge(001), with zero-point terms added and the lowest of our mechanisms for each, r²SCAN+rVV10 was off by 0.33 eV on average (98% of their mean size), and too low in each. On the same structures the error was 0.26 eV (77%) in HSE06-D3(BJ), 0.21 eV (62%) in rev-vdW-DF2, 0.19 eV (57%) in RPBE. An apparent activation energy of sticking is only a rough measure of the saddle's energy from the gas. RPBE has no dispersion term, so can put a state that dispersion binds, as it does a large adsorbed molecule, far too high. The methods' agreement is therefore also counted without it."], "members": [{"member": "at neighbouring atoms of two dimers in one row (bare Ge and bare Ge)", "note": "Its own record lists a doubt.", "r²SCAN+rVV10": -1.9, "HSE06-D3(BJ)": -1.95, "rev-vdW-DF2": -1.4, "RPBE": -0.96}, {"member": "at the two atoms of one dimer (bare Ge and bare Ge)", "r²SCAN+rVV10": -2.02, "HSE06-D3(BJ)": -2.12, "rev-vdW-DF2": -1.7, "RPBE": -1.24}], "agreement": {"margin": 0.03, "all methods but RPBE": {"on_each_member's_sign": {"agree": 2, "disagree": 0}, "on_each_pair's_order": {"agree": 1, "disagree": 0}}, "all methods": {"on_each_member's_sign": {"agree": 2, "disagree": 0}, "on_each_pair's_order": {"agree": 1, "disagree": 0}}, "HSE06-D3(BJ) against r²SCAN+rVV10": {"on_each_member's_sign": {"agree": 2, "disagree": 0}, "on_each_pair's_order": {"agree": 1, "disagree": 0}, "mean_difference": -0.075, "mean_absolute_difference_as_percent_of_the_mean_size": 3.8, "mean_absolute_difference_in_changes_between_members_as_percent_of_their_mean_size": 41.7}, "rev-vdW-DF2 against r²SCAN+rVV10": {"on_each_member's_sign": {"agree": 2, "disagree": 0}, "on_each_pair's_order": {"agree": 1, "disagree": 0}, "mean_difference": 0.41, "mean_absolute_difference_as_percent_of_the_mean_size": 20.9, "mean_absolute_difference_in_changes_between_members_as_percent_of_their_mean_size": 150.0}, "RPBE against r²SCAN+rVV10": {"on_each_member's_sign": {"agree": 2, "disagree": 0}, "on_each_pair's_order": {"agree": 1, "disagree": 0}, "mean_difference": 0.86, "mean_absolute_difference_as_percent_of_the_mean_size": 43.9, "mean_absolute_difference_in_changes_between_members_as_percent_of_their_mean_size": 133.3}}}]}